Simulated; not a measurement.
{"formula": "Au2InGe", "space_group": "R-3m", "property": "relaxed structure and formation energy", "method": {"name": "r²SCAN", "program": "dft", "known_error": "On alloys and other crystals with few anions or none in our tests, it missed measured formation enthalpies by 0.05 eV per atom and volumes by 1.5% on average. Its competing phases and elements may have used any of our builds. Put on one zero, their energies agreed within 0.13 meV per atom in nine of ten, but about one magnetic run in fifty ended in another state."}, "notes": ["A learned potential took the relaxation's first steps, and DFT finished it. No distortion of lower symmetry was looked for, except any that an order of spins or orbitals brings, so the crystal may be unstable against one.", "The values with spin–orbit coupling rest on a further run, with no atom moved. All the others leave it out.", "The hull is built from a list of measured and predicted phases of these elements, in the same method. Most of those were relaxed by a learned potential and then loosely by DFT, which in a few left the potential's cell as it was.", "In our tests the cohesive energies of 22 transition metals missed by 0.4 eV per atom on average, and a compound carries its elements' errors in proportion.", "The states at the Fermi level are averaged over about 0.1 eV.", "The formation energy is relative to fcc Au, tetragonal In and diamond Ge."], "structure": {"cell": {"a": 4.007, "c": 18.08}, "sites": [["Au", "6c", 0, 0, 0.2414], ["In", "3a", 0, 0, 0], ["Ge", "3b", 0, 0, 0.5]], "relaxed_in": "r²SCAN", "before_relaxation": {"source": "a calculated one from the Alexandria database", "space_group": "R-3m", "cell": {"a": 4.114, "c": 17.746}, "sites": [["Au", "6c", 0, 0, 0.2407], ["In", "3a", 0, 0, 0], ["Ge", "3b", 0, 0, 0.5]]}}, "values": {"formation_energy_eV_per_atom": -0.029, "energy_above_hull_meV_per_atom": 111, "cohesive_energy_eV_per_atom": 3.31, "band_gap_eV": 0.0, "states_at_fermi_level_per_eV_per_atom": 0.4, "unenhanced_sommerfeld_coefficient_mJ_per_K2_per_mol_of_atoms": 0.93, "density_g_per_cm3": 11.52, "volume_Å3_per_atom": 20.95, "magnetic_order": "none", "formation_energy_with_spin_orbit_eV_per_atom": -0.03, "band_gap_with_spin_orbit_eV": 0.0, "states_at_fermi_level_with_spin_orbit_per_eV_per_atom": 0.4, "dimensions_of_bonding": 3, "is_polar": false, "nearest_neighbours_Å": {"Au–Ge": 2.68, "Au–In": 2.85}, "neighbours": {"Au": "3 Ge at 2.68 Å and 3 In at 2.85 Å", "In": "6 Au at 2.85 Å [octahedron]", "Ge": "6 Au at 2.68 Å [octahedron, angles 83 to 97°]"}, "shortest_distances_of_other_pairs_Å": {"Au–Au": 3.56, "In–Ge": 3.8}, "lowest_mixture_of_other_formulas": [{"formula": "Au10In3", "space_group": "P6_3/m", "share_of_atoms": 0.464, "formation_energy_eV_per_atom": -0.131, "structure_is_from": "the Materials Project"}, {"formula": "AuIn", "space_group": "Cmcm", "share_of_atoms": 0.286, "formation_energy_eV_per_atom": -0.28, "structure_is_from": "our own calculations"}, {"formula": "Ge", "share_of_atoms": 0.25}], "energy_above_that_mixture_meV_per_atom": 111}, "notes_on_the_results": {"notes": ["Another structure of this formula, one from Alexandria in space group Pmmn, lies 67 meV per atom below the crystal. That structure has a formation energy of −0.096 eV per atom and 20.8 Å³ per atom, and is listed with 8 atoms in its primitive cell. On its own mesh of k-points, that structure's gap is zero in r²SCAN.", "No lower state came from starting with parallel or opposed spins."]}, "run_times": {"relaxation_and_ground_state": ["The learned potential PET-MAD, first guess at the structure, which DFT may not use (4 atoms): 29 s on 4 vCPUs (Intel Xeon).", "r²SCAN single point, 8 runs: from 7 s (4 atoms, 108 k-points, spin-polarised) to 20 s (8 atoms, 196 k-points, spin-polarised, light settings) on 4 vCPUs (Intel Xeon), summing to 86 s.", "r²SCAN relaxation (4 atoms, 500 k-points, 6 steps): 16 s on 4 vCPUs (Intel Xeon).", "r²SCAN relaxation (4 atoms, 2,916 k-points, 5 steps): 16 s on 16 vCPUs (Intel Xeon).", "r²SCAN single point with band energies (4 atoms, 675 k-points, bands at 264 k-points): 18 s on 4 vCPUs (Intel Xeon).", "r²SCAN single point with density of states (4 atoms, 1,568 k-points): 18 s on 4 vCPUs (Intel Xeon).", "r²SCAN+SOC single point with density of states (4 atoms, 1,568 k-points): 18 s on 16 vCPUs (Intel Xeon).", "Together these used 20 vCPU-minutes."]}}